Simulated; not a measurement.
{"formula": "SnS", "space_group": "Pnma", "property": "point defect", "of": {"defect": "S vacancy"}, "method": {"name": "r²SCAN+rVV10 supercell at one k-point, searched from several starting structures in PBEsol, corrected for its size, and set against HSE06's band edges", "program": "VASP 6.6.1, with our DFT code for the band edges and the permittivity, and pydefect 0.10.1 for the correction", "known_error": "Seven anion vacancies' levels were 0.6 eV from measured ones on average; formation energies were 0.5 eV off for Schottky and Frenkel pairs, nearly all in halides, and a like calculation of neutral oxygen vacancies was 0.8 eV off."}, "notes": ["Charges from +2 to −2 were calculated, in a supercell of 48 atoms whose images lie 9.7 Å apart. There, at one mean-value k-point, away from Γ, VASP relaxed 14 defect structures with PBEsol, and then, with r²SCAN+rVV10, the best at each charge that the defect held. A relaxation stops, often at its first step in the second functional, once it is predicted to gain under 4 meV more in the first or 8 meV in the second, and that gain is counted. One that runs out of steps may have up to 50 meV left. The size correction (after Kumagai and Oba) uses a static permittivity of 23 to 33 by axis.", "Only the nearest neighbours are listed, so longer bonds may be left out."], "caution": "Some of these results are doubtful; see the notes after them.", "structure": {"cell": {"a": 11.176, "b": 3.956, "c": 4.444}, "sites": [["Sn", "4c", 0.1186, 0.25, 0.1289], ["S", "4c", 0.3501, 0.25, 0.0154]], "relaxed_in": "r²SCAN+rVV10", "starting_structure": "a measured one from the Crystallography Open Database"}, "values": {"host_band_gap_eV": 1.18, "stable_charges": [2, 0, -2], "further_charges_may_be_stable": true, "transition_levels": [{"charges": "+2/0", "above_valence_band_eV": 0.47, "below_conduction_band_eV": 0.71}, {"charges": "0/-2", "above_valence_band_eV": 1.12, "below_conduction_band_eV": 0.06}], "formation_energy_with_fermi_level_at_valence_band_top_eV": {"+2": 0.55, "+1": 1.03, "0": 1.49, "-1": 2.63, "-2": 3.73}, "formation_energy_with_fermi_level_in_mid_gap_eV": 1.49, "growth_for_these_energies": {"favours_the_defect": "most", "chemical_potentials_from_elements_at_0_K_eV": {"S": -1.04}, "in_equilibrium_with": ["elemental Sn"]}, "opposite_growth": {"chemical_potentials_from_elements_at_0_K_eV": {"S": -0.53}, "in_equilibrium_with": ["solid Sn₂S₃ from the Materials Project"], "adds_to_formation_energy_eV": 0.52}, "capture_of_a_carrier": {"charge_before": 2, "captures": "electron", "zero_phonon_line_eV": 0.7, "relaxation_energy_eV": 0.6, "mean_phonon_energy_meV": 10, "huang_rhys_factor": 62.2, "classical_barrier_to_nonradiative_capture_eV": 0.0, "emission_peak_if_radiative_eV": null, "emission_width_at_300_K_eV": null}}, "ground_state": {"method": "r²SCAN+rVV10", "program": "our DFT code", "energy_above_hull_meV_per_atom": 0, "magnetic_order": "none"}, "notes_on_the_results": {"notes": ["Aligned by the mean electrostatic potential, HSE06's valence-band top lies 0.15 eV below r²SCAN+rVV10's, and its conduction-band bottom 0.05 eV above r²SCAN+rVV10's, whose gap is 0.98 eV with the supercell's settings. These values leave out spin–orbit coupling, which narrows the ground state's gap by 0.02 eV. Unless it is said below, a deep level stays put while those edges move, so its depth changes by that edge's shift.", "The level (+2/0) takes more than one electron at once, but there the charge +1 lies 0.01 eV higher, so near that a negative U isn't shown. The level (0/−2) takes more than one electron at once, but there the charge −1 lies 0.03 eV higher, so near that a negative U isn't shown.", "At a charge of +2, its 3 nearest Sn (at first 2.64 Å away) move by 0.3 to 0.5 Å outwards. At a charge of 0, its 3 nearest Sn (at first 2.64 Å away) move by up to 0.4 Å outwards and 0.7 Å inwards. At a charge of −2, one Sn atom nearby moves 1.8 Å towards the site, and then has 1 S at 2.73 Å and 3 Sn at 2.94 to 3.32 Å.", "At a charge of +2 the defect can capture an electron from the conduction-band bottom, which frees 0.70 eV. The atoms then move, by 13.7 amu^½ Å in mass-weighted distance, and give 0.60 eV to phonons, so the emission peaks at 0.10 eV. Of that relaxation, 0.06 eV is the correction for the cell's size, mostly for the ions' polarisation beyond it. The motion and its forces are only those within the cell. By the forces that set off that motion, the phonons' mean energy is 10 meV, and so the Huang–Rhys factor is 62. That makes the band 0.18 eV wide at half its height in the cold, and 0.42 eV at 300 K. The two states' parabolas cross 0.00 eV up, which is the classical barrier to capture without light. Any error in HSE06's gap passes into these energies. This capture is at the level (+2/+1), 0.48 eV above the valence-band top and 0.70 eV below the conduction-band bottom. That isn't among the levels above, since the state at a charge of +1 misses being stable by 0.01 eV where it comes nearest. In that state, with one unpaired electron and 61% of the atoms' spin on two Sn, its 3 nearest Sn (at first 2.64 Å away) move by up to 0.4 Å outwards and 0.7 Å inwards. Stiff modes rule the phonons' mean energy, so the Huang–Rhys factor is a lower bound. By these energies so much of what the capture frees goes to phonons that it would hardly give light, so its peak and width are only for information. In our tests in GaN, this method's emission peaks were 0.15 to 0.9 eV too low.", "That near the conduction-band bottom, and at so high a charge, (0/−2) may not lie in the gap at all, given the error of the correction for the cell's size.", "With the Fermi level at the conduction-band bottom, Sn on S's site and a distant vacancy of Sn together cost 0.7 eV less, so there this vacancy may turn into such a pair.", "The remaining notes are on the crystal's structure and ground state.", "At its size, the gap in r²SCAN+rVV10 is typically 20 to 40% too narrow, by our tests, and can be under half the real one."]}, "run_times": {"this_property": ["Our DFT code, r²SCAN single point, 2 runs (8 atoms): 4 s (50 k-points) and 9 s (210 k-points) on 4 vCPUs (Intel Xeon 6975P-C).", "Our DFT code, r²SCAN single point with band energies, 5 runs (8 atoms): from 5 s (50 k-points, bands at 6 k-points) to 11 s (50 k-points, bands at 35 k-points) on 4 vCPUs, summing to 38 s.", "Our DFT code, HSE06 single point with band energies (8 atoms, 72 k-points, bands at 8 k-points): 2.0 min on 16 vCPUs (AMD EPYC).", "Our DFT code, r²SCAN DFPT Γ-point phonons, permittivity and Born charges with their ground state (8 atoms, 120 k-points, 360-point k-mesh for the density and further k-points of its own for the field's response): 6.5 min on 4 vCPUs (Intel Xeon Platinum 8488C).", "pydefect, finite-size charge corrections, 16 runs: 2 to 3 s each on 4 vCPUs (AMD EPYC), summing to 33 s.", "Its runs, timed or not, include those on the perfect crystal, and any on an element, but not those behind its hull of competing phases."]}}